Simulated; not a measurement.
{"step": "Si• + HF → Si–F + H", "site": "a dangling bond on Si, backed by three Si", "place": "0.6 Å into the Si from interface 1, the upper (001) face of Si under HfSiO₄", "stack": "HfSiO₄ on Si(001)", "series": ["a molecule that passivates one dangling bond and frees an H atom (at H114, a dangling bond on Si, backed by three Si) in a stack of HfSiO₄ on Si(001), by the molecule", "the step X• + HF → X–F + H (X is the site's own atom), at the dangling bonds in a stack of HfSiO₄ on Si(001)"], "model": "The clean cell has 234 atoms and is 10.9 × 10.9 Å in the plane. It repeats 17 Å of Si and 16 Å of amorphous HfSiO₄, with no vacuum. The cell is a periodic stack of 17 Å of Si(001), at its own r²SCAN lattice in the plane, and 16 Å of amorphous HfSiO₄, of about 5.5 g/cm³. The channel's two faces have 24 Si–O and 4 Si–H bonds, and 2 Si–Si between their own atoms. The film has just enough oxygen to close every shell. The learned potentials NEP89 and PET-MAD melted the film and cooled it over about 160 ps, with restraints that kept the faces' chosen bonds, the layers and a small dipole, and kept it from crystallising. It was chosen from several such quenches for a clean gap and a weak field in the channel, in r²SCAN. r²SCAN made and undid 24 defects in it, to let it settle, and relaxed its atoms and its period. A real interface has many local structures, and this is only one model.", "method": "Plane-wave PAW DFT in our DFT code, with waves that fade out about a cutoff of 510 eV and end at 561, the one k-point (¼, ¼, ¼) and 0.01 eV of Gaussian smearing. A model of springs sketched routes for this step, with its possible partners and the sides from which they meet. A learned potential followed those, and proposed 4 routes. The meta-GGA r²SCAN took a single point at each one's top, and relaxed the ends of each, with all atoms free in a fixed lattice. It ran a climbing-image nudged elastic band of five inner images on 2 of them, and the one with about the lowest top is given, with a preference for the named bonds and for low ends. The screened hybrid HSE06 then relaxed that route's ends and band again. The values in the double range-separated hybrid HISS and the long-range corrected hybrid LC-ωPBE are single points on HSE06's structures. The values in r²SCAN+rVV10 and the GGA RPBE are single points on r²SCAN's structures. The periodic images of each stage's fitted dipole are removed by this study's own model of layered dielectrics. Every functional's start, top and end were solved with a search for lower electronic states. This is one step at one site of one model, and another mechanism can be lower. The energies have no vibrations, tunnelling or temperature.", "known_errors": "Against 10 measured activation energies of H₂'s reaction with dangling bonds and of the H's loss, with zero-point terms, HSE06 was 0.35 eV off on average (16% of their size). That missed our marks, but beat predicting no change between like cases. The others' mean misses were: HISS 0.36 eV (17%), r²SCAN 0.39 eV (18%). At the Si and Ge of a channel, its barriers counted from H₂ in the gas were on average 0.33 eV too low (21%), and its energies to free an H atom 0.48 eV too high (18%). Some of the measured barriers count from H₂ dissolved in the oxide, which could move that first error by 0.1 eV (6%) either way. Those are all in Si, SiGe, SiC or SiO₂, and no other material's, passivant's or step's energy was checked. In 162 cases drawn at random, a wider search from another seed found a top over 0.1 eV lower in r²SCAN for 11, by up to 1.05 eV (65% of its barrier). In 124 cases, VASP's r²SCAN barrier on the same structures differed by 0.01 eV on average (0.9%). A site alone was relaxed once from the clean stack's structure, with no search for lower forms. ", "notes": ["In HSE06 and r²SCAN the H that is given off ends bonded to Hf134, and not as a free atom.", "In HSE06 the path from the end has to climb at least 0.75 eV out of a well past the top, which is more than its barrier. So no rate is given that way.", "In HSE06 the path passes a well of at least 0.75 eV, so it is more than one step, and only one of its tops was climbed.", "In r²SCAN the path from the end has to climb at least 0.70 eV out of a well past the top, which is more than its barrier. So no rate is given that way.", "In r²SCAN the path passes a well of at least 0.70 eV, so it is more than one step, and only one of its tops was climbed."], "conventions": "The reaction energy is the end's less the start's. Each is this route's own local minimum, with the reactants or the products side by side, and their lowest form can lie well under it. Atoms keep their numbers in the clean stack, but for added ones and the site's own H, which follow those, and z runs across the layers. Each near atom is given in one periodic image, so a bond may cross the cell's edge. An IAO charge is an atom's charge in our DFT code's intrinsic atomic orbitals.", "bonds_in_HSE06": {"broken": ["Hf134–F235", "F235–H236"], "formed": ["Si103–F235", "Hf134–H236"]}, "barrier_eV": {"HSE06": 1.25, "HISS": 1.31, "LC-ωPBE": 1.23, "r²SCAN": 1.24, "r²SCAN+rVV10": 1.28, "RPBE": 1.21}, "reverse_barrier_eV": {"HSE06": 0.44, "HISS": 0.55, "LC-ωPBE": 0.54, "r²SCAN": 0.49, "r²SCAN+rVV10": 0.51, "RPBE": 0.36}, "reaction_energy_eV": {"HSE06": 0.81, "HISS": 0.76, "LC-ωPBE": 0.69, "r²SCAN": 0.75, "r²SCAN+rVV10": 0.78, "RPBE": 0.85}, "eV over the neutral dangling bond alone and HF in the gas": {"start": {"HSE06": -0.3, "HISS": -0.35, "LC-ωPBE": -0.33, "r²SCAN": -0.52, "r²SCAN+rVV10": -0.69, "RPBE": 0.05}, "top": {"HSE06": 0.95, "HISS": 0.95, "LC-ωPBE": 0.9, "r²SCAN": 0.72, "r²SCAN+rVV10": 0.59, "RPBE": 1.26}, "end": {"HSE06": 0.51, "HISS": 0.41, "LC-ωPBE": 0.35, "r²SCAN": 0.24, "r²SCAN+rVV10": 0.08, "RPBE": 0.89}}, "eV over the neutral passivated site alone and a free H atom": {"start": {"HSE06": -0.77, "HISS": -0.72, "LC-ωPBE": -0.63, "r²SCAN": -0.92, "r²SCAN+rVV10": -1.03, "RPBE": -0.72}, "top": {"HSE06": 0.47, "HISS": 0.59, "LC-ωPBE": 0.6, "r²SCAN": 0.32, "r²SCAN+rVV10": 0.26, "RPBE": 0.49}, "end": {"HSE06": 0.03, "HISS": 0.05, "LC-ωPBE": 0.05, "r²SCAN": -0.17, "r²SCAN+rVV10": -0.25, "RPBE": 0.13}}, "reaction_energy_between_the_separated_parts_eV": {"HSE06": 0.48, "HISS": 0.36, "LC-ωPBE": 0.3, "r²SCAN": 0.41, "r²SCAN+rVV10": 0.34, "RPBE": 0.76}, "agreement_of_the_functionals": {"spread_of_the_barrier": "0.10 eV, or 8% of HSE06's barrier", "all_give_the_reaction_energy_one_sign": true}, "paths": {"HSE06": {"distance_along_it_angstrom": [0.0, 1.01, 2.15, 3.28, 4.32, 5.2, 6.71], "uncorrected_energy_eV": [0.0, 0.31, 0.62, 0.78, 0.03, 1.25, 0.81], "lengths_angstrom": {"Si103–F235": [2.96, 3.07, 2.83, 2.26, 1.65, 1.6, 1.6], "Hf134–F235": [2.36, 2.41, 3.16, 3.55, 4.07, 4.21, 4.07], "Hf134–H236": [2.97, 2.97, 2.67, 2.73, 2.57, 2.02, 2.29], "F235–H236": [0.97, 0.94, 0.94, 0.97, 1.73, 2.32, 2.52]}}, "r²SCAN": {"distance_along_it_angstrom": [0.0, 1.09, 2.03, 3.28, 4.13, 5.0, 6.46], "uncorrected_energy_eV": [0.0, 0.31, 0.62, 0.87, 0.17, 1.24, 0.75], "lengths_angstrom": {"Si103–F235": [2.95, 3.07, 2.96, 2.23, 1.65, 1.61, 1.6], "Hf134–F235": [2.34, 2.38, 2.92, 3.55, 4.01, 4.19, 4.01], "Hf134–H236": [2.95, 2.94, 2.7, 2.71, 2.54, 2.03, 2.27], "F235–H236": [0.98, 0.95, 0.94, 0.98, 1.68, 2.3, 2.5]}}}, "hydrogen's_vibrations_in_r²SCAN": {"moving_atoms_with_all_others_held": ["H236"], "harmonic_modes_per_cm": {"start": [808, 959, 2806], "top": ["1127i", 324, 1396], "end": [320, 408, 679]}, "zero_point_energy_to_add_eV": {"barrier": {"H": -0.177, "D": -0.125}, "reverse_barrier": {"H": 0.019, "D": 0.014}, "reaction_energy": {"H": -0.196, "D": -0.139}}}, "rates": {"about": "Estimates as (kT/h) exp(−barrier/kT), with any zero-point term above, and with no entropy or tunnelling. They are for atoms that already lie as at that end, so the supply of a reactant isn't in them. A barrier under 0.15 eV has none, nor has a path with no top between its ends, or an end that is held or that lies over a dip. The isotope ratio is from the harmonic partition functions of the modes above. An error of 0.1 eV is a factor of 18 at 125 °C, and of 6 at 400 °C.", "forward at 125 °C": {"log10_per_second": {"HSE06": -0.7, "HISS": -1.4, "LC-ωPBE": -0.4, "r²SCAN": -0.5, "r²SCAN+rVV10": -1.0, "RPBE": -0.2}, "spread_in_decades": 1.2, "rate_over_that_with_D_for_every_moving_H": 4.1}, "forward at 400 °C": {"log10_per_second": {"HSE06": 5.1, "HISS": 4.7, "LC-ωPBE": 5.3, "r²SCAN": 5.2, "r²SCAN+rVV10": 4.9, "RPBE": 5.4}, "spread_in_decades": 0.7, "rate_over_that_with_D_for_every_moving_H": 2.4}}, "electrons_in_HSE06": {"gap of Si, eV": 1.13, "start": {"iao_charges": {"F235": -0.44, "H236": 0.46, "Si103": -0.05}, "hirshfeld_spins": {"Si103": 0.55}, "localised orbitals over the valence edge of Si": [{"eV": -0.06, "spin": "up", "filling": 1.0, "largest_shares": {"Si103": 0.36}}, {"eV": 1.34, "spin": "down", "filling": 0.0, "largest_shares": {"Si103": 0.29}}]}, "top": {"iao_charges": {"F235": -0.53, "H236": 0.14, "Si103": 0.6}, "hirshfeld_spins": {"Hf134": 0.31, "H236": 0.23, "O115": 0.21, "Si104": 0.06}, "localised orbitals over the valence edge of Si": [{"eV": 0.59, "spin": "up", "filling": 1.0, "largest_shares": {"H236": 0.37, "O115": 0.2, "Hf134": 0.15}}]}, "end": {"iao_charges": {"F235": -0.53, "H236": 0.06, "Si103": 0.6}, "hirshfeld_spins": {"H236": 0.59, "Hf134": 0.14}, "localised orbitals over the valence edge of Si": [{"eV": 1.66, "spin": "down", "filling": 0.0, "largest_shares": {"H236": 0.21, "Hf134": 0.04}}]}}, "ends_in_HSE06": {"start": [{"atom": "F235", "bonds_angstrom": {"H236": 0.973, "Hf134": 2.356}, "bond_angles_degrees": [120.4]}, {"atom": "H236", "bonds_angstrom": {"F235": 0.973}}, {"atom": "Si103", "bonds_angstrom": {"Si92": 2.316, "Si93": 2.33, "Si104": 2.383}, "bond_angles_degrees": [109.8, 109.8, 116.1]}], "end": [{"atom": "F235", "bonds_angstrom": {"Si103": 1.601}}, {"atom": "H236", "bonds_angstrom": {"Hf134": 2.292}}, {"atom": "Si103", "bonds_angstrom": {"F235": 1.601, "Si93": 2.337, "Si92": 2.338, "Si104": 2.392}, "bond_angles_degrees": [105.2, 107.8, 108.6, 108.9, 110.1, 115.7]}]}, "near_atoms_in_HSE06_angstrom": {"start": {"H236": [-1.25, -1.2, 0.84], "O115": [0.61, 1.2, -0.5], "Hf134": [1.03, 0.63, 1.37], "F235": [-0.41, -0.97, 0.41], "Si104": [0.23, 1.08, -2.07], "Si103": [-1.46, -0.59, -2.33], "O202": [-0.12, -0.36, 2.85], "O171": [2.65, -0.75, 1.08], "O209": [-2.97, 1.14, 1.13], "O135": [-2.68, -1.53, 1.35], "O183": [1.19, -3.01, 1.58], "O106": [2.21, -2.35, -1.69], "Si162": [2.57, -2.23, 1.82], "Si127": [-3.6, -0.21, 1.81], "Si93": [-0.55, -2.49, -3.33], "Si191": [-2.86, -2.98, 2.13], "O113": [1.09, -4.52, -0.8], "Si92": [-3.31, 0.33, -3.39], "O215": [-2.04, -4.15, 1.33], "O174": [-3.5, 0.01, 3.38], "O205": [-2.23, -2.71, 3.61], "Si88": [0.7, -1.16, -4.87], "Si87": [-1.99, 1.69, -4.79]}, "top, those over 0.1 Å from the start": {"H236": [0.0, 0.0, 0.0], "O115": [0.51, 1.0, -0.52], "Hf134": [1.13, 0.65, 1.54], "F235": [-1.89, -1.03, -0.87], "Si104": [0.24, 1.04, -2.18], "O135": [-2.81, -1.56, 1.44]}, "end, those over 0.1 Å from the start": {"H236": [0.18, -1.31, 0.65], "O115": [0.51, 1.02, -0.46], "F235": [-1.85, -1.07, -0.83], "O135": [-2.84, -1.55, 1.43]}}, "other_routes_in_r²SCAN": ["Its top lies 0.40 eV under the given one's, and in it F235–H236 doesn't change as named."], "run_times": ["r²SCAN relaxation in our DFT code (234 atoms): 97 s on 16 vCPUs (AMD EPYC).", "r²SCAN single point with a search for lower states in our DFT code, 6 runs (233 to 235 atoms): 191 to 627 s each on 16 vCPUs (AMD EPYC, AMD EPYC 9755, Intel Xeon).", "sketches of the reaction's routes from a model of springs: 4 s on 2 vCPUs (AMD EPYC).", "searches for saddles and their ends with a learned potential, and not DFT (235 atoms): 60 s on one shared H100.", "r²SCAN single point in our DFT code, 4 runs (235 atoms): 137 to 213 s each on 16 vCPUs (AMD EPYC 9755, Intel Xeon 6975P-C).", "r²SCAN relaxation of a reaction's end in our DFT code, 10 runs (233 to 235 atoms): 138 to 506 s each on 16 vCPUs (AMD EPYC, AMD EPYC 9755, Intel Xeon, Intel Xeon 6975P-C).", "r²SCAN elastic band in our DFT code, 2 runs (235 atoms): 3,627 to 4,899 s each on 32 vCPUs (AMD EPYC 9755).", "HSE06 relaxation in our DFT code (234 atoms): 419 s on 16 vCPUs (AMD EPYC).", "HSE06 single point with a search for lower states in our DFT code, 2 runs (233 to 234 atoms): 37 to 46 s each on one H200.", "HSE06 relaxation of a reaction's end in our DFT code (235 atoms): 1,791 s on 16 vCPUs (Intel Xeon).", "HSE06 relaxation of a reaction's end in our DFT code, 2 runs (234 to 235 atoms): 15 to 27 s each on one H100.", "HSE06 elastic band in our DFT code (235 atoms): 400 s on one H100.", "HSE06 single point with a search for lower states in our DFT code, 4 runs (234 to 235 atoms): 45 to 76 s each on one H100.", "HSE06 relaxation of a reaction's end in our DFT code (233 atoms): 24 s on one H200.", "HISS single point with a search for lower states in our DFT code, 5 runs (234 to 235 atoms): 58 to 94 s each on one H100.", "HISS single point with a search for lower states in our DFT code (233 atoms): 55 s on one H200.", "RPBE single point with a search for lower states in our DFT code, 6 runs (233 to 235 atoms): 123 to 775 s each on 16 vCPUs (AMD EPYC, Intel Xeon).", "r²SCAN+rVV10 single point with a search for lower states in our DFT code, 6 runs (233 to 235 atoms): 182 to 551 s each on 16 vCPUs (AMD EPYC, AMD EPYC 9755, Intel Xeon).", "LC-ωPBE single point with a search for lower states in our DFT code, 4 runs (234 to 235 atoms): 85 to 177 s each on one H100.", "LC-ωPBE single point with a search for lower states in our DFT code, 2 runs (233 to 234 atoms): 92 to 103 s each on one H200.", "r²SCAN displacements of hydrogen in our DFT code, 3 runs (235 atoms): 564 to 1,020 s each on 16 vCPUs (AMD EPYC, AMD EPYC 9755, Intel Xeon)."]}